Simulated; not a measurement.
{"series": "Planar faults in wurtzite InN", "what_changes": "the fault or slip", "about": "These values are gathered from the members' own records, and the series may have further members that aren't given here. A pair of members is compared in the methods that have both. The methods disagree on it if two put it in opposite orders, each by more than any stated margin, and it's otherwise too close to tell if one is within that margin. Signs are counted likewise. A percentage is null where the mean size is within the margin. Agreement between methods doesn't show that they're right.", "quantities": [{"quantity": "the fault's energy, in mJ/m²", "methods_and_checks": [{"for": ["I1 stacking fault on (0 0 0 1)", "I2 stacking fault on (0 0 0 1)", "I3 (T2) stacking fault on (0 0 0 1)", "extrinsic stacking fault on (0 0 0 1)", "inclusion of four cubically stacked layers on (0 0 0 1)"], "about": "r²SCAN relaxed a member in the DFT code, with plane waves and PAW, and any other functional is a single point on that structure, scaled to its own volume but for HSE06 and TASK. Against measured intrinsic, I2 and single Shockley faults in 20 semiconductors, the median error was 10% (6 mJ/m²) in r²SCAN, 11% in HSE06, 18% in PBEsol and 29% in LDA. r²SCAN missed by a factor of 1.7 to 4.6 in ZnO, where it was low, and in GaN, InN, BeO, ZnS and ZnSe, where it was high. Other stackings' energies weren't checked."}, {"for": ["inversion domain boundary of Holt's type on (1 0 -1 0)", "inversion domain boundary of the type IDB* on (1 0 -1 0)", "inversion domain boundary of the type IDB* on (1 1 -2 0)", "prismatic stacking fault on (1 1 -2 0), with a shift of 1/2[1 -1 0 1]"], "about": "r²SCAN relaxed a member in the DFT code, with plane waves and PAW, and any other functional is a single point on that structure, scaled to its own volume but for HSE06 and TASK. Boundaries of this sort haven't been checked against measurements."}], "members": [{"member": "I1 stacking fault on (0 0 0 1)", "r2SCAN": 42.0, "HSE06": 50.7, "PBEsol": 34.4, "LDA": 34.3}, {"member": "I2 stacking fault on (0 0 0 1)", "r2SCAN": 84.0, "HSE06": 101.0, "PBEsol": 68.8, "LDA": 68.9}, {"member": "I3 (T2) stacking fault on (0 0 0 1)", "r2SCAN": 83.4, "HSE06": 101.0, "PBEsol": 68.0, "LDA": 68.0}, {"member": "extrinsic stacking fault on (0 0 0 1)", "r2SCAN": 126.0, "HSE06": 152.0, "PBEsol": 103.0, "LDA": 103.0}, {"member": "inclusion of four cubically stacked layers on (0 0 0 1)", "r2SCAN": 168.0, "HSE06": 203.0, "PBEsol": 137.0, "LDA": 138.0}, {"member": "inversion domain boundary of Holt's type on (1 0 -1 0)", "note": "In HSE06 the DFT code warned of excitonic_instability. That is a numerical caution on a cell with little or no gap, and not a finding.", "r2SCAN": 2302.0, "HSE06": 2285.0, "PBEsol": 1952.0, "LDA": 1998.0}, {"member": "inversion domain boundary of the type IDB* on (1 0 -1 0)", "r2SCAN": 209.0, "HSE06": 194.0, "PBEsol": 207.0, "LDA": 228.0}, {"member": "inversion domain boundary of the type IDB* on (1 1 -2 0)", "r2SCAN": 243.0, "HSE06": 227.0, "PBEsol": 240.0, "LDA": 264.0}, {"member": "prismatic stacking fault on (1 1 -2 0), with a shift of 1/2[1 -1 0 1]", "r2SCAN": 660.0, "HSE06": 646.0, "PBEsol": 627.0, "LDA": 675.0}], "agreement": {"margin": 2.0, "all methods": {"on_each_member's_sign": {"agree": 9, "disagree": 0}, "on_each_pair's_order": {"agree": 34, "disagree": 1, "too_close_to_tell": 1}}, "HSE06 against r2SCAN": {"on_each_member's_sign": {"agree": 9, "disagree": 0}, "on_each_pair's_order": {"agree": 34, "disagree": 1, "too_close_to_tell": 1}, "mean_difference": 4.7, "mean_absolute_difference_as_percent_of_the_mean_size": 4.2, "mean_absolute_difference_in_changes_between_members_as_percent_of_their_mean_size": 3.9}, "PBEsol against r2SCAN": {"on_each_member's_sign": {"agree": 9, "disagree": 0}, "on_each_pair's_order": {"agree": 35, "disagree": 0, "too_close_to_tell": 1}, "mean_difference": -53.4, "mean_absolute_difference_as_percent_of_the_mean_size": 12.3, "mean_absolute_difference_in_changes_between_members_as_percent_of_their_mean_size": 13.8}, "LDA against r2SCAN": {"on_each_member's_sign": {"agree": 9, "disagree": 0}, "on_each_pair's_order": {"agree": 35, "disagree": 0, "too_close_to_tell": 1}, "mean_difference": -37.8, "mean_absolute_difference_as_percent_of_the_mean_size": 11.5, "mean_absolute_difference_in_changes_between_members_as_percent_of_their_mean_size": 13.7}}}, {"quantity": "the narrowing of the gap in the repeated cell, in eV", "methods_and_checks": ["Repeating the fault confines an edge that it doesn't bind, which lessens a narrowing or makes it negative. A lone fault has no such part. r²SCAN relaxed a member in the DFT code, with plane waves and PAW, and any other functional is a single point on that structure, scaled to its own volume but for HSE06 and TASK. Against 12 measured falls of an exciton's energy at stacking faults, HSE06's narrowing had a median error of 23% (0.03 eV). It was within 15% for six of seven faults in 4H-SiC and 78% too large for the (4,1) fault, and 31 to 52% too small in GaN, ZnO and GaAs. Other boundaries' levels weren't checked. Cells half as long again moved five narrowings by 0.02 eV (14%) on average, and more than doubled 3C-SiC's, which is polar."], "members": [{"member": "I1 stacking fault on (0 0 0 1)", "HSE06": 0.032, "r2SCAN": 0.025, "TASK": 0.036}, {"member": "I2 stacking fault on (0 0 0 1)", "HSE06": 0.078, "r2SCAN": 0.058, "TASK": 0.086}, {"member": "I3 (T2) stacking fault on (0 0 0 1)", "HSE06": 0.072, "r2SCAN": 0.055, "TASK": 0.08}, {"member": "extrinsic stacking fault on (0 0 0 1)", "HSE06": 0.126, "r2SCAN": 0.08, "TASK": 0.139}, {"member": "inclusion of four cubically stacked layers on (0 0 0 1)", "HSE06": 0.174, "r2SCAN": 0.08, "TASK": 0.191}, {"member": "inversion domain boundary of Holt's type on (1 0 -1 0)", "note": "In HSE06 the DFT code warned of excitonic_instability. That is a numerical caution on a cell with little or no gap, and not a finding.", "HSE06": 0.676, "r2SCAN": 0.131, "TASK": 0.597}, {"member": "inversion domain boundary of the type IDB* on (1 0 -1 0)", "HSE06": -0.007, "r2SCAN": 0.0, "TASK": -0.002}, {"member": "inversion domain boundary of the type IDB* on (1 1 -2 0)", "HSE06": -0.016, "r2SCAN": -0.008, "TASK": -0.013}, {"member": "prismatic stacking fault on (1 1 -2 0), with a shift of 1/2[1 -1 0 1]", "HSE06": 0.019, "r2SCAN": 0.022, "TASK": 0.026}], "agreement": {"margin": 0.01, "all methods": {"on_each_member's_sign": {"agree": 7, "disagree": 0, "too_close_to_tell": 2}, "on_each_pair's_order": {"agree": 32, "disagree": 0, "too_close_to_tell": 4}}, "r2SCAN against HSE06": {"on_each_member's_sign": {"agree": 7, "disagree": 0, "too_close_to_tell": 2}, "on_each_pair's_order": {"agree": 32, "disagree": 0, "too_close_to_tell": 4}, "mean_difference": -0.079, "mean_absolute_difference_as_percent_of_the_mean_size": 62.3, "mean_absolute_difference_in_changes_between_members_as_percent_of_their_mean_size": 73.5}, "TASK against HSE06": {"on_each_member's_sign": {"agree": 8, "disagree": 0, "too_close_to_tell": 1}, "on_each_pair's_order": {"agree": 33, "disagree": 0, "too_close_to_tell": 3}, "mean_difference": -0.00156, "mean_absolute_difference_as_percent_of_the_mean_size": 12.0, "mean_absolute_difference_in_changes_between_members_as_percent_of_their_mean_size": 11.9}}}]}